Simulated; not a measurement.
{"formula": "Tl2Te", "space_group": "C2/c", "property": "an error bar on a formation energy", "method": {"name": "BEEF-vdW's ensemble, starting from the crystal as relaxed in r²SCAN+rVV10", "program": "VASP 6.6.1", "settings": {"compare": "elements"}, "run_in": "BEEF-vdW", "as_run": ["Energies in BEEF-vdW, by VASP. Each spread is one standard deviation over its ensemble of functionals, with the structures and densities held.", "The crystal was relaxed again in BEEF-vdW, and its volume grew by 15.0%."], "by_quantity": ["formation energy: BEEF-vdW, with its ensemble's spread"], "in_general": "The crystal, its elements and competing phases are relaxed in BEEF-vdW, which has an ensemble of variants (Wellendorff et al., 2012). All variants are GGAs with the same dispersion, so their spread misses shared errors. Of our 124 nonmagnetic compounds, 65% had a measured enthalpy within one spread. BEEF-vdW's formation enthalpies averaged 0.18 eV per atom too shallow for insulators, 0.12 for carbides, nitrides and borides, and about right for intermetallics. VASP gives the energies, their parts, forces and stresses, and ASE makes the ensemble's members from the parts. Our own scripts step the structures to their minima, take differences between phases, and work out the members' spread and shares."}, "notes": ["Energies in BEEF-vdW, by VASP. Each spread is one standard deviation over its ensemble of functionals, with the structures and densities held.", "It wasn't set against any competing phase."], "caution": "Some of these results are doubtful; see the notes after them.", "values": {"formation_energy_in_BEEF-vdW_in_eV_per_atom": "-0.328 (relaxed again to a volume 15% larger than its ground state's)", "spread_of_the_formation_energy_over_BEEF-vdW's_ensemble_in_eV_per_atom": "0.105 (relaxed again to a volume 15% larger than its ground state's)"}, "structure": {"cell": {"a": 15.772, "b": 9.006, "c": 31.335, "beta": 100.61}, "sites": [["Tl", "8f", 0.0074, 0.2342, 0.1447], ["Tl", "8f", 0.0407, 0.2641, 0.8083], ["Tl", "8f", 0.0853, 0.0987, 0.5867], ["Tl", "8f", 0.0845, 0.4141, 0.93], ["Tl", "8f", 0.105, 0.4374, 0.2398], ["Tl", "8f", 0.1343, 0.4725, 0.0374], ["Tl", "8f", 0.1424, 0.0768, 0.0005], ["Tl", "8f", 0.1471, 0.0488, 0.6962], ["Tl", "8f", 0.1971, 0.0941, 0.3126], ["Tl", "8f", 0.2113, 0.2357, 0.438], ["Tl", "8f", 0.2201, 0.2353, 0.1209], ["Te", "4e", 0, 0.0975, 0.25], ["Te", "8f", 0.0332, 0.2447, 0.4838], ["Te", "8f", 0.1001, 0.4187, 0.6286], ["Te", "8f", 0.1132, 0.0682, 0.895], ["Te", "8f", 0.1603, 0.4288, 0.3522], ["Te", "8f", 0.2326, 0.2538, 0.7741]], "relaxed_in": "r²SCAN+rVV10", "starting_structure": "a measured one from the Crystallography Open Database"}, "notes_on_the_results": {"notes": ["The crystal was relaxed again in BEEF-vdW, and its volume grew by 15.0%.", "Formation energy: −0.328 eV per atom, with a spread of 0.105, from hcp Tl (space group P6_3/mmc) and trigonal Te (space group P3_121).", "In BEEF-vdW the crystal relaxed again to a volume 15% larger than its ground state's. So a difference from a value for the ground state's structure may be partly the structure's."], "on_the_method": {"uncertainty_of_the_calculation": {"formation energy": "0.1 eV per atom"}}}, "run_times": {"this_calculation": ["VASP, BEEF-vdW single point (66 atoms, 4 k-points, light settings): 13 min on 32 vCPUs (AMD EPYC).", "The learned potential PET-OMat, finite-difference Hessian to precondition DFT's relaxation, 3 runs (66 atoms): 19 to 25 s each on 4 vCPUs, summing to 68 s.", "VASP, BEEF-vdW relaxation, 3 runs (66 atoms): from 2.0 h (9 k-points, 3 steps) to 4.2 h (9 k-points, 10 steps) on 32 vCPUs, summing to 9.4 h.", "VASP, BEEF-vdW single point with its error ensemble (66 atoms, 12 k-points): 85 min on 32 vCPUs (AMD EPYC).", "VASP, BEEF-vdW single point with its error ensemble, 2 runs: 13 s (3 atoms, 240 k-points) and 32 s (2 atoms, 2,250 k-points) on 16 vCPUs (AMD EPYC).", "Together these used 354 vCPU-hours."]}}